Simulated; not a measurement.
{"title": "SiH₂Cl₂(g) → SiHCl₂* + H*, at the two atoms of one dimer (bare Si and bare Si) on Si(001)-2×1, with one Ga atom in the nearest like top site that isn't bonded to the site", "sort": "dissociative adsorption", "process": "epitaxy on Si from the vapour, or its doping, pretreatment or contamination", "equation": "SiH₂Cl₂(g) → SiHCl₂* + H*", "surface": "Si(001)-2×1, with one Ga atom in the nearest like top site that isn't bonded to the site: rows of dimers, eight to a cell. It is clean. The site is the two atoms of one dimer (Si and Si), which are bare. In the equation, * marks a group on the surface.", "molecules": ["dichlorosilane"], "series": [{"series": "dissociative adsorption, as a guest atom changes (reaction: SiH₂Cl₂(g) → SiHCl₂* + H*; crystal: Si; face: (001)-2×1; cover of the other sites: none; at the two atoms of one dimer (bare Si and bare Si))", "what_changes": "a guest atom", "here": "with one Ga atom in the nearest like top site that isn't bonded to the site"}, {"series": "dissociative adsorption, as the reaction changes (crystal: Si; face: (001)-2×1; cover of the other sites: none; a guest atom: with one Ga atom in the nearest like top site that isn't bonded to the site; at the two atoms of one dimer (bare Si and bare Si))", "what_changes": "the reaction", "here": "SiH₂Cl₂(g) → SiHCl₂* + H*"}], "method": {"slab": "The slab has 7 atomic layers, and was built at the bulk's r²SCAN+rVV10 lattice constants. Its lowest two layers are held, as is the underside's ending of H. The top's reconstruction and cover were chosen, and weren't tested against others. For this record DFT relaxed all but the 64 held atoms of the slab's 144 (GaSi₁₁₁H₃₂), in a periodic cell of 15.37 by 15.37 Å at 90° (2.36 nm²) that is 27.5 Å high.", "dft": "Plane-wave PAW DFT in our DFT code, with a cutoff of 510 eV (around which the plane waves fade out), the single k-point (0.25, 0.25), Gaussian smearing of 0.02 eV and a dipole correction. Each gas is one molecule in a box, at the same cutoff. Structures were converged on r²SCAN+rVV10's own forces, to 0.03 eV/Å unless a doubt says otherwise, by our optimiser, in which a learned potential only chooses the next point. Each energy is then a single point with a search for lower electronic states, magnetic ones included. The values in HSE06-D3(BJ), rev-vdW-DF2 and RPBE are such single points on r²SCAN+rVV10's structures, and not those methods' own minima or saddles. RPBE has no dispersion term, so can put a state that dispersion binds, as it does a large adsorbed molecule, far too high.", "search": "Paths were searched with the potential PET-MAD (PET-MAD-S 1.6, learned from r²SCAN without spin), with D3(BJ) added. From 2 choices of reacting atoms it relaxed 213 poses with the bonds half made, tried to climb from 32 of them to saddles, and drove the bonds from 20 other starts, and found 15 paths, repeats included. Some of those tries were on this slab with its other bare atoms of group IV capped by H, since the potential can let them catch the fragments. A saddle from there was only a first guess on the bare slab. 4 of the lowest paths were then tried in DFT. The record gives one that runs downhill from the gas if there is one, and otherwise the lowest, preferring those without side reactions. Each saddle has a negative curvature in DFT, and was followed down on both sides. A lower path, or another reaction altogether, may exist. Any barrier between the gas and the path's start wasn't searched for in DFT.", "zero_point_terms": "They are harmonic, from the vibrations of 11 atoms at and around the reacting bonds, with all the others held. Each is for r²SCAN+rVV10's own states, and needn't suit a method whose value is between others.", "warnings": "The optimiser's points go through the program's interface for dynamics, which can warn of a trajectory's energy whenever the search jumps to an unrelated structure. A real change of electronic state at a given structure shows against its single point, and is then listed as a doubt."}, "known_errors": ["This sort of step missed our check against measurements. Against 3 measured activation energies of hydrides' and HCl's sticking on Si(001) and Ge(001), with zero-point terms added and the lowest of our mechanisms for each, r²SCAN+rVV10 was off by 0.33 eV on average (98% of their mean size), and too low in each. On the same structures the error was 0.26 eV (77%) in HSE06-D3(BJ), 0.21 eV (62%) in rev-vdW-DF2, 0.19 eV (57%) in RPBE. An apparent activation energy of sticking is only a rough measure of the saddle's energy from the gas.", "In 94 random steps of this kind, a second search with two to four times the tries found a path more than 0.1 eV lower, or one with no barrier, in 6, where barriers averaged 1.0 eV. Six slower ones hadn't ended, and neither search can find a mechanism that wasn't among its routes.", "On our structures, mostly of non-metals, VASP's single points repeated 133 of r²SCAN+rVV10's barriers to 0.008 eV on average (1% of their mean size), and 159 reaction energies to 0.012 eV (1%). A finer k-mesh moved such values by under 0.01 eV on average (under 1%), and by 0.17 eV at most.", "Energies are electronic ones, extrapolated to no smearing, with no zero-point, thermal or entropy terms and no spin–orbit coupling. They hold for this slab and coverage, and the slab's size wasn't varied for this case."], "doubts": ["Some of these results are doubtful; see the notes after them."], "reacting_bonds": {"site_and_mechanism": "SiHCl₂ goes to a surface Si atom and H to the other", "bonds_to_form": ["Si145–Si12", "H148–Si11"], "bonds_to_break": ["Si145–H148"]}, "outcome": "One saddle was found on the path.", "values": [{"quantity": "barrier", "definition": "The energy of the saddle less that of the adsorbed complex. The path itself starts 0.19 eV above the latter, and no barrier between those two was calculated.", "eV": {"r²SCAN+rVV10": 0.36, "HSE06-D3(BJ)": 0.39, "rev-vdW-DF2": 0.42, "RPBE": 0.21}, "agreement": "The slab's 3 methods with dispersion span 0.06 eV, or 17% of r²SCAN+rVV10's value.", "zero_point_term_to_add_eV": {"r²SCAN+rVV10": -0.02}}, {"quantity": "saddle's energy from the gas", "definition": "The energy of the saddle less that of the reactants apart. It's negative where the saddle lies below the gas's level.", "eV": {"r²SCAN+rVV10": -0.22, "HSE06-D3(BJ)": -0.38, "rev-vdW-DF2": -0.14, "RPBE": 0.39}, "agreement": "The slab's 3 methods with dispersion agree on the sign, and span 0.24 eV, or 109% of r²SCAN+rVV10's value. RPBE, without dispersion, has the opposite sign to r²SCAN+rVV10.", "zero_point_term_to_add_eV": {"r²SCAN+rVV10": -0.01}}, {"quantity": "reverse barrier", "definition": "The energy of the saddle less that of the path's end.", "eV": {"r²SCAN+rVV10": 2.18, "HSE06-D3(BJ)": 2.16, "rev-vdW-DF2": 2.05, "RPBE": 2.05}, "agreement": "The slab's 3 methods with dispersion span 0.13 eV, or 6% of r²SCAN+rVV10's value.", "zero_point_term_to_add_eV": {"r²SCAN+rVV10": -0.03}}, {"quantity": "largest rise", "definition": "Each method's own largest rise from one state to a later one, between the reactants and the products, among the states that it calculated. In r²SCAN+rVV10 it's from the adsorbed complex to the saddle.", "eV": {"r²SCAN+rVV10": 0.36, "HSE06-D3(BJ)": 0.39, "rev-vdW-DF2": 0.42, "RPBE": 0.39}, "agreement": "The slab's 3 methods with dispersion span 0.06 eV, or 17% of r²SCAN+rVV10's value.", "zero_point_term_to_add_eV": {"r²SCAN+rVV10": -0.02}}, {"quantity": "adsorption energy", "definition": "The energy of the adsorbed complex less that of the reactants apart. It's negative where the gas binds, before it reacts. Only places near the reacting sites were searched.", "eV": {"r²SCAN+rVV10": -0.58, "HSE06-D3(BJ)": -0.77, "rev-vdW-DF2": -0.56, "RPBE": 0.17}, "agreement": "The slab's 3 methods with dispersion agree on the sign, and span 0.21 eV, or 36% of r²SCAN+rVV10's value. RPBE, without dispersion, has the opposite sign to r²SCAN+rVV10.", "zero_point_term_to_add_eV": {"r²SCAN+rVV10": 0.01}}, {"quantity": "reaction energy", "definition": "The energy of the path's end less that of the reactants apart. It's negative where the step releases energy. The product is the minimum in which this path ends, and may not be the lowest.", "eV": {"r²SCAN+rVV10": -2.4, "HSE06-D3(BJ)": -2.54, "rev-vdW-DF2": -2.19, "RPBE": -1.66}, "agreement": "The slab's 3 methods with dispersion agree on the sign, and span 0.35 eV, or 15% of r²SCAN+rVV10's value. RPBE, without dispersion, has the same sign as r²SCAN+rVV10.", "zero_point_term_to_add_eV": {"r²SCAN+rVV10": 0.02}}, {"quantity": "reaction energy to the lowest product found", "definition": "The same equation's energy, to the lowest product of a separate search over sites and conformers, which a learned potential proposed and DFT relaxed. No path to that product was calculated. This case's series take this value. Its route or site, before it relaxed: SiHCl₂ goes to a surface Si atom and H to the other. In it Si11 is bonded to H148, Si23, Si27 and Si12; Si12 is bonded to Si145, Si28, Si24 and Si11; Si145 is bonded to H149, Cl147, Cl146 and Si12; H148 is bonded to Si11. It's the lower of the two in r²SCAN+rVV10, but in RPBE the product of the plain reaction energy lies lower.", "eV": {"r²SCAN+rVV10": -2.49, "HSE06-D3(BJ)": -2.65, "rev-vdW-DF2": -2.29, "RPBE": -1.62}, "agreement": "The slab's 3 methods with dispersion agree on the sign, and span 0.36 eV, or 14% of r²SCAN+rVV10's value. RPBE, without dispersion, has the same sign as r²SCAN+rVV10."}], "rate_constants": {"about": "log₁₀ of rates in s⁻¹ over one saddle at one site, by harmonic transition-state theory. Each takes its method's energies, and r²SCAN+rVV10's quantum vibrations of the atoms that the zero-point terms cover, with those under 50 cm⁻¹ raised to that. The spread is that of the methods with dispersion. It isn't the whole error, since tunnelling, other paths, anharmonic motion and the other atoms' entropy are left out. None is given where a barrier is too low for the theory, or from a molecule that the method binds by under 3kT. They haven't been checked against measurements, and aren't rates of growth or etching.", "tables": [{"of": "From the gas over the saddle. It's for a free site and an ideal gas at 1 Torr, and holds while adsorbed molecules mostly desorb again. None is given where they would mostly fill the site.", "rates": [{"celsius": 400, "log10_per_second": {"r²SCAN+rVV10": 2.4, "HSE06-D3(BJ)": 3.6, "rev-vdW-DF2": 1.8, "RPBE": -2.2}, "spread_in_decades": 1.8}, {"celsius": 600, "log10_per_second": {"r²SCAN+rVV10": 2.2, "HSE06-D3(BJ)": 3.1, "rev-vdW-DF2": 1.7, "RPBE": -1.3}, "spread_in_decades": 1.4}, {"celsius": 800, "log10_per_second": {"r²SCAN+rVV10": 2.1, "HSE06-D3(BJ)": 2.8, "rev-vdW-DF2": 1.7, "RPBE": -0.8}, "spread_in_decades": 1.1}, {"celsius": 1000, "log10_per_second": {"r²SCAN+rVV10": 2.1, "HSE06-D3(BJ)": 2.7, "rev-vdW-DF2": 1.7, "RPBE": -0.3}, "spread_in_decades": 1.0}]}, {"of": "From the adsorbed complex over the saddle. The molecule can desorb instead, so this doesn't rank gases by how readily they react.", "rates": [{"celsius": 400, "log10_per_second": {"r²SCAN+rVV10": 9.2, "HSE06-D3(BJ)": 9.0, "rev-vdW-DF2": 8.8, "RPBE": null}, "spread_in_decades": 0.4}, {"celsius": 600, "log10_per_second": {"r²SCAN+rVV10": 9.8, "HSE06-D3(BJ)": 9.6, "rev-vdW-DF2": 9.5, "RPBE": null}, "spread_in_decades": 0.3}, {"celsius": 800, "log10_per_second": {"r²SCAN+rVV10": 10.2, "HSE06-D3(BJ)": 10.0, "rev-vdW-DF2": 9.9, "RPBE": null}, "spread_in_decades": 0.3}, {"celsius": 1000, "log10_per_second": {"r²SCAN+rVV10": 10.4, "HSE06-D3(BJ)": 10.3, "rev-vdW-DF2": 10.2, "RPBE": null}, "spread_in_decades": 0.2}]}, {"of": "Backwards from the path's end over the saddle.", "rates": [{"celsius": 400, "log10_per_second": {"r²SCAN+rVV10": -3.3, "HSE06-D3(BJ)": -3.1, "rev-vdW-DF2": -2.3, "RPBE": -2.3}, "spread_in_decades": 1.0}, {"celsius": 600, "log10_per_second": {"r²SCAN+rVV10": 0.4, "HSE06-D3(BJ)": 0.5, "rev-vdW-DF2": 1.2, "RPBE": 1.2}, "spread_in_decades": 0.8}, {"celsius": 800, "log10_per_second": {"r²SCAN+rVV10": 2.8, "HSE06-D3(BJ)": 2.9, "rev-vdW-DF2": 3.4, "RPBE": 3.4}, "spread_in_decades": 0.6}, {"celsius": 1000, "log10_per_second": {"r²SCAN+rVV10": 4.4, "HSE06-D3(BJ)": 4.4, "rev-vdW-DF2": 4.9, "RPBE": 4.9}, "spread_in_decades": 0.5}]}]}, "notes": ["HSE06-D3(BJ)'s values are less sure, since the program warned of the surface before the step, the saddle, the path's end and the adsorbed complex (dispersion reference change)."], "states": {"about": "All of these are r²SCAN+rVV10's, unless a key names another method. An atom's number is its place in the cell, and a bonded neighbour is any atom within about 1.3 times the sum of the covalent radii, which at a saddle can be a mere contact. Energies count from the surface before the step, with any arriving gas far away. An imaginary wavenumber is from DFT's curvature along a direction that the optimiser's model gave, so its size is a lower limit. Stiff vibrations are the harmonic ones above 1300 cm⁻¹, of the atoms around the reacting bonds alone. Bader's charges are left out where their basins were doubtful, and on a slab with covalent bonds between like atoms, where their signs can mislead. Löwdin's are on another scale, and are too positive by the electrons that their orbitals miss, as their mean shows. Atoms' moments are Hirshfeld's. A slab's gap and edges are those of the whole thin slab at its k-points, surface states and underside included, so they aren't the material's own. Those points omit Γ, so they can overstate even the slab's gap, and serve only to compare states. Where a molecule has no bound empty level, its LUMO is a state of its box. The dipole is the whole cell's, and is positive where its positive end is on top.", "in_order": [{"state": "the surface before the step", "is": "a minimum", "bonded_neighbours_Å": {"Si11": "Si23 2.31, Si27 2.31, Si12 2.33", "Si12": "Si11 2.33, Si28 2.38, Si24 2.39"}, "loewdin_charges_e": {"Si11": 0.24, "Si12": -0.13, "mean of all atoms": 0.04}, "moments_muB": {"cell": 1.0, "Si8": 0.57}, "gap_eV": {"r²SCAN+rVV10": 0.56, "HSE06-D3(BJ)": 0.92}, "band_edges_from_the_vacuum_eV": {"r²SCAN+rVV10": {"highest_filled": -5.21, "lowest_empty": -4.65}, "HSE06-D3(BJ)": {"highest_filled": -5.36, "lowest_empty": -4.44}}, "dipole_e_Å": -0.23}, {"state": "the arriving gas", "is": "a molecule of SiH₂Cl₂", "lengths_Å": {"Si145–H148": 1.47}, "stiff_vibrations_per_cm": [2268, 2280], "bonded_neighbours_Å": {"Si145": "H148 1.47, H149 1.47, Cl146 2.04, Cl147 2.04", "H148": "Si145 1.47"}, "loewdin_charges_e": {"Si145": 0.97, "H148": -0.08, "mean of all atoms": 0.07}, "homo_lumo_gap_eV": {"r²SCAN+rVV10": 7.38, "HSE06-D3(BJ)": 8.03}}, {"state": "the adsorbed complex", "is": "a minimum off the path, the lowest that was found with the gas whole, which may lie at another site", "energy_eV": -0.58, "lengths_Å": {"Si145–H148": 1.47, "Cl147–Ga7": 2.84, "Cl146–Si6": 3.04}, "stiff_vibrations_per_cm": [2271, 2302], "bonded_neighbours_Å": {"Si6": "Si18 2.34, Si22 2.34, Si5 2.36", "Ga7": "Si19 2.39, Si23 2.39, Si8 2.40", "Si145": "H149 1.47, H148 1.47, Cl146 2.05, Cl147 2.07", "Cl146": "Si145 2.05", "Cl147": "Si145 2.07", "H148": "Si145 1.47"}, "loewdin_charges_e": {"Si6": 0.24, "Ga7": 0.02, "Si145": 0.94, "Cl146": -0.16, "Cl147": -0.14, "H148": -0.09, "mean of all atoms": 0.04}, "moments_muB": {"cell": 1.0, "Si8": 0.58}, "gap_eV": {"r²SCAN+rVV10": 0.56, "HSE06-D3(BJ)": 0.92}, "dipole_e_Å": 0.05}, {"state": "the path's start", "is": "a minimum", "energy_eV": -0.39, "lengths_Å": {"Si145–Si12": 3.79, "H148–Si11": 1.95, "Si145–H148": 1.52}}, {"state": "the saddle", "is": "a saddle", "energy_eV": -0.22, "lengths_Å": {"Si145–Si12": 2.88, "H148–Si11": 1.67, "Si145–H148": 1.61}, "angles_deg": {"H148–Si145–Si12": 81, "Si145–H148–Si11": 118}, "imaginary_wavenumber_per_cm": 90, "stiff_vibrations_per_cm": [1311, 1605, 2278], "bonded_neighbours_Å": {"Si11": "H148 1.67, Si23 2.32, Si27 2.33, Si12 2.37, Si145 2.81", "Si12": "Si28 2.37, Si11 2.37, Si24 2.38, Si145 2.88", "Si145": "H149 1.47, H148 1.61, Cl147 2.04, Cl146 2.08, Si11 2.81, Si12 2.88", "H148": "Si145 1.61, Si11 1.67"}, "loewdin_charges_e": {"Si11": 0.25, "Si12": -0.18, "Si145": 0.94, "H148": -0.06, "mean of all atoms": 0.04}, "moments_muB": {"cell": 1.0, "Si8": 0.56}, "gap_eV": {"r²SCAN+rVV10": 0.55, "HSE06-D3(BJ)": 0.92}, "dipole_e_Å": -0.26}, {"state": "the path's end", "is": "a minimum", "energy_eV": -2.4, "lengths_Å": {"Si145–Si12": 2.32, "H148–Si11": 1.49, "Si145–H148": 3.87}, "stiff_vibrations_per_cm": [2167, 2210], "bonded_neighbours_Å": {"Si11": "H148 1.49, Si23 2.34, Si27 2.35, Si12 2.41", "Si12": "Si145 2.32, Si28 2.35, Si24 2.36, Si11 2.41", "Si145": "H149 1.48, Cl147 2.05, Cl146 2.06, Si12 2.32", "H148": "Si11 1.49"}, "loewdin_charges_e": {"Si11": 0.17, "Si12": -0.01, "Si145": 0.81, "H148": -0.04, "mean of all atoms": 0.04}, "moments_muB": {"cell": 1.0, "Si8": 0.57}, "gap_eV": {"r²SCAN+rVV10": 0.6, "HSE06-D3(BJ)": 0.97}, "dipole_e_Å": -0.33}]}, "structures": {"about": "Positions in Å of the reacting groups and the atoms that hold them, with the vacuum along +z. The slab is periodic in its plane, so two bonded atoms may be printed a cell apart. The minima and saddles are r²SCAN+rVV10's.", "the path's start": "Si11 8.69 7.75 14.59; Si12 10.95 7.68 15.26; Si23 7.74 5.81 13.77; Si24 11.46 5.84 13.82; Si27 7.81 9.74 13.78; Si28 11.43 9.50 13.80; Si145 8.08 7.57 17.74; Cl146 6.42 8.04 18.80; Cl147 8.46 5.57 17.86; H148 7.74 7.86 16.28; H149 9.24 8.35 18.17", "the saddle": "Si11 8.62 7.75 14.64; Si12 10.93 7.69 15.17; Si23 7.73 5.79 13.79; Si24 11.45 5.81 13.81; Si27 7.81 9.75 13.76; Si28 11.43 9.54 13.78; Si145 9.11 7.84 17.40; Cl146 7.51 8.16 18.69; Cl147 9.72 5.95 17.90; H148 8.04 7.82 16.21; H149 9.95 9.01 17.67", "the path's end": "Si11 8.39 7.75 14.99; Si12 10.79 7.69 14.95; Si23 7.74 5.84 13.80; Si24 11.46 5.76 13.77; Si27 7.82 9.69 13.80; Si28 11.43 9.60 13.72; Si145 11.72 7.81 17.08; Cl146 11.29 9.65 17.90; Cl147 10.93 6.33 18.26; H148 7.91 7.74 16.40; H149 13.19 7.66 17.11"}, "notes_on_the_results": {"doubts": ["The program warned of the lowest product in HSE06-D3(BJ) (dispersion reference change)."]}, "run_times": ["relaxations with the learned potential PET-MAD and D3(BJ) (144 atoms): 64 s on 8 vCPUs (AMD EPYC).", "r²SCAN+rVV10 relaxation in our DFT code, with the learned potential PET-MAD choosing the steps, 13 runs (144 to 149 atoms): 260 to 800 s each on 16 vCPUs (AMD EPYC).", "r²SCAN+rVV10 single point in our DFT code, with a search for lower electronic states, 16 runs (144 to 149 atoms): 160 to 812 s each on 16 vCPUs (AMD EPYC, AMD EPYC 9755, Intel Xeon).", "search for the step's paths with the learned potential PET-MAD and D3(BJ), 2 runs (149 to 162 atoms): 2,489 to 3,579 s each on 16 vCPUs (AMD EPYC, Intel Xeon).", "r²SCAN+rVV10 relaxation of a molecule in our DFT code, with the learned potential PET-MAD choosing the steps (5 atoms): 17 s on 8 vCPUs (AMD EPYC).", "r²SCAN+rVV10 single point of a molecule in our DFT code, with a search for lower electronic states (5 atoms): 21 s on 8 vCPUs (AMD EPYC).", "r²SCAN+rVV10 search for saddles and their ends in our DFT code, with the learned potential PET-MAD choosing the steps (149 atoms): 3,810 s on 16 vCPUs (Intel Xeon).", "search for the lowest product with the learned potential PET-MAD and D3(BJ) (149 atoms): 487 s on 16 vCPUs (AMD EPYC).", "rev-vdW-DF2 single point in our DFT code, with a search for lower electronic states, 2 runs (144 to 149 atoms): 184 to 200 s each on 16 vCPUs (AMD EPYC, AMD EPYC 9755).", "RPBE single point in our DFT code, with a search for lower electronic states, 2 runs (144 to 149 atoms): 99 to 193 s each on 16 vCPUs (AMD EPYC, AMD EPYC 9755).", "HSE06-D3(BJ) single point in our DFT code, with a search for lower electronic states (149 atoms): 28 s on one H100.", "rev-vdW-DF2 single point of a molecule in our DFT code, with a search for lower electronic states (5 atoms): 11 s on 8 vCPUs (AMD EPYC).", "RPBE single point of a molecule in our DFT code, with a search for lower electronic states (5 atoms): 7 s on 8 vCPUs (AMD EPYC).", "HSE06-D3(BJ) single point of a molecule in our DFT code, with a search for lower electronic states (5 atoms): 16 s on 8 vCPUs (AMD EPYC).", "HSE06-D3(BJ) single point in our DFT code, with a search for lower electronic states (144 atoms): 24 s on one H200.", "rev-vdW-DF2 single points on 3 structures in our DFT code, with a search for lower electronic states (149 atoms): 536 s on 16 vCPUs (AMD EPYC).", "RPBE single points on 3 structures in our DFT code, with a search for lower electronic states (149 atoms): 424 s on 16 vCPUs (AMD EPYC).", "HSE06-D3(BJ) single points on 3 structures in our DFT code, with a search for lower electronic states (149 atoms): 65 s on one H200.", "r²SCAN+rVV10 force constants by finite differences in our DFT code, 4 runs (144 to 149 atoms): 1,581 to 3,099 s each on 16 vCPUs (AMD EPYC).", "r²SCAN+rVV10 force constants by finite differences in our DFT code (5 atoms): 58 s on 8 vCPUs (AMD EPYC)."]}